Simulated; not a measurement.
{"formula": "LaRuAl", "space_group": "Pnma", "property": "optical response and colour of a metal", "method": {"name": "r²SCAN", "program": "dft", "known_error": "In our tests on 21 metals, its reflectance near 633 nm missed the measured one by 4 percentage points in the median, but by 19 to 28 in copper, TiN and AuAl₂, and in an earlier test by 38 in VN."}, "notes": ["The spectrum is that of independent particles, without local fields or spin–orbit coupling. The free electrons' damping isn't calculated, but taken as 0.1 eV. The transitions between bands are smeared by 0.1 eV, and their lifetimes, which would smooth peaks and dips, are left out.", "A reflectance is a flat surface's at normal incidence, and the colour is that of its mirror reflection in daylight. They and ε are means over polarisations. The film is free-standing and has that mean ε, and the sunlight is AM1.5G. The sphere is far smaller than the wavelength, and a value for a range is a mean over photon energy.", "r²SCAN misplaces the f levels of La, so the transitions from or to them are unreliable.", "The lowest plasmon is taken as the first energy at which ε₁ rises through zero with an ε₂ under 2, or under 5 if that zero is sharp. The strongest peak of energy loss can lie far higher. Over 8 eV ε₁ often grazes zero, so the plasmon can be many eV wide, and another zero could have counted. Its energy hasn't been tested against measurement."], "values": {"unscreened_plasma_energy_of_free_electrons_eV": 3.59, "least_unscreened_plasma_energy_over_polarisations_eV": 3.04, "polarisation_of_plasmon_and_onset": "along b", "lowest_plasmon_eV": 13.93, "interband_onset_eV": null, "reflectance_percent": {"450 nm": 59, "550 nm": 59, "633 nm": 60, "650 nm": 60}, "permittivity_at_633_nm": {"ε1": -2.5, "ε2": 25}, "interband_ε2": {"0.5 eV": 52, "0.75 eV": 43, "1 eV": 46, "1.25 eV": 43, "1.5 eV": 34, "2 eV": 25, "3 eV": 15, "5 eV": 7.3}, "plasmonic_quality_−ε1/ε2_at_633_nm": 0.1, "colour_CIELAB": {"L*": 81, "a*": 1, "b*": 1, "C*": 1}, "sunlight_absorbed_by_an_opaque_piece_percent": 39, "daylight_through_a_10_nm_film_percent": 19, "width_of_hyperbolic_range_eV": 0.0, "absorption_of_a_small_sphere_in_water_um2_per_um3": {"400 to 700 nm": 13, "700 to 1350 nm": 3.9}, "mean_interband_ε2_from_800_to_2500_nm": 43}, "structure": {"cell": {"a": 7.221, "b": 4.026, "c": 8.53}, "sites": [["La", "4c", 0.0274, 0.25, 0.1832], ["Ru", "4c", 0.2754, 0.25, 0.8742], ["Al", "4c", 0.1298, 0.25, 0.5507]], "relaxed_in": "r²SCAN", "starting_structure": "a calculated one from the Alexandria database"}, "ground_state": {"method": "r²SCAN", "program": "dft", "energy_above_hull_meV_per_atom": 66, "magnetic_order": "none"}, "notes_on_the_results": {"notes": ["The free electrons' plasma energy is 3.59 eV (3.6 along a, 4.1 along b and 3.0 along c). The plasmon is given for light polarised along b, where the crystal conducts best. That polarisation's ε₁ first rises through zero at 0.64 eV, but with an ε₂ of 56 that is too damped to count as a plasmon. The lowest zero that is sharp, or has little loss, is the plasmon at 13.93 eV.", "For light polarised along b, the ε₂ of the transitions between bands is already over 1 at 0.3 eV, the lowest energy that is looked at, so no onset is given. A clear window, in which it stays under 1 just above the plasmon, is looked for only where the plasmon lies under 5 eV.", "At 633 nm, by axis, ε is −4.9 + 26i along a, −13 + 27i along b and 11 + 23i along c. Depending on the polarisation, it reflects 61% along a, 69% along b and 51% along c, a contrast of 17 points by the unrounded values.", "The absorption of a small sphere of it in water has no strong, clear peak between 0.5 and 5 eV, but rises to 73 μm² per μm³ by 5 eV. The sphere's plasmon needs ε₁ near −3.5 and a small ε₂.", "From 1.20 eV to 2.75 eV, ε₁ is negative for one polarisation and positive for another, and that is the widest of several such stretches. But to count as hyperbolic it has to be larger in size than ε₂ in both, and no such range is 0.05 eV wide. Within that stretch it comes nearest at 1.93 eV, where ε is −4.9 + 26i along a, −14 + 29i along b and 11 + 22i along c."]}, "run_times": {"this_property": ["r²SCAN single point with independent-particle optics (12 atoms, 270 k-points, 203 bands, k·p interpolation between the k-points): 3.8 min on 4 vCPUs (AMD EPYC)."]}}